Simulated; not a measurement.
{"conductor": "Ru (hcp)", "grain_boundary": "asymmetric 53° boundary (12 -10 -2 3)/(-4 -6 10 13)", "guest": "C", "series": ["One C atom in each repeat of the asymmetric 53° boundary (12 -10 -2 3)/(-4 -6 10 13) of Ru (hcp)"], "method_of_the_energies": "Plane-wave PAW DFT in our DFT code, at 0 K, without vibrations or spin–orbit coupling. The periodic cell has 288 atoms, and two boundaries about 15 Å apart, which an inversion makes alike. r²SCAN relaxed its atoms (to 0.015 eV/Å, on a coarser mesh, and without the program's test for saddles) and its third vector. The energies are single points on a mesh of 16 k-points in the whole zone, in a single layer along the normal, with a Gaussian smearing of 0.15 eV extrapolated to none, and with the search for lower electronic states on. Those in PBEsol and RPBE are on r²SCAN's structures, scaled evenly to each method's own bulk volume. The plane waves fade out smoothly around 540 eV in r²SCAN, 510 eV in PBEsol and 510 eV in RPBE. The segregation energy is the cost of moving the guest to the boundary from the perfect crystal, so a negative one favours the boundary. In the perfect crystal the guest has the lowest of 3 forms that r²SCAN relaxed, in holes that a learned potential proposed or in an atom's place. That cell is fixed, and has 144 sites and 66 k-points. Any of the host's atoms that are gained or lost count at the bulk's energy. The clean boundary has the same cutoffs and k-points.", "method_of_the_resistance": "Landauer transmission at zero bias between two semi-infinite perfect crystals, from plane-wave PAW DFT in our DFT code, in r²SCAN, PBEsol and LAK (the meta-GGA of Lebeda, Aschebrock and Kümmel), all on one structure. The junction's potential comes from a slab of 432 atoms, with about 15 Å or more of each crystal, k-points that span 38 Å or more, a Gaussian smearing of 0.1 eV and no search for lower electronic states. Each crystal's potential comes from a bulk run of its own. The plane waves fade out smoothly around 540 eV in r²SCAN, 510 eV in PBEsol and 570 eV in LAK. The conductance per area, G, is averaged over the electrons' energies at 300 K, with the atoms at rest, and is summed over 42 inequivalent k-points in r²SCAN, on a fixed mesh of 10×8. With G₁ and G₂ the perfect crystals' ballistic conductances, the specific resistance is 1/G − (1/G₁ + 1/G₂)/2, a formula that takes the arriving electrons' directions to be randomised. 1 fΩ m² is 10⁻¹⁵ Ω m². The junction is one boundary of the periodic cell, cut midway to the next on each side, and not relaxed again. The program's second, refined self-consistent run was left out.", "structure_found_by": "The clean boundary is the lowest that r²SCAN relaxed after a search on learned potentials. The learned potential PET-MAD relaxed one C atom in each of 181 of the boundary's holes, which gave 123 unlike sites that lie within 4 Å of its plane and beside a disturbed atom. This series takes that potential's three lowest, and others spread evenly over its ranks. This one was number 117 from the lowest, and r²SCAN relaxed it, with no annealing. The guests repeat with the cell.", "tests": "For three lone O and C atoms at such boundaries in Ru and Cu, finer meshes at the boundary changed the segregation energy by at most 0.025 eV (2.5%). A finer sum over k-points, with 15 Å of each crystal in place of 11, changed the added resistance by at most 3% of itself. Thicker grains weren't tested with a guest. Without one, grains about 1.7 times as thick changed the resistance by 7% in MoSi2, by 4% in Cu and by under 2% in seven other conductors. On 15 ordered grain boundaries in 11 conductors, 25 Å of each crystal in the slab changed the resistance by at most 0.5%. As a second code, SIESTA with TBtrans repeated 21 of our smaller general boundaries and faults in PBEsol, on the same structures and by the same formula. Of those, 9 had guests, and all were drawn at random. Our DFT code's whole resistance differed from SIESTA's by a median 0.9%, and by at most 19%.", "lab_check": "We found no usable measurement of what a known amount of an impurity adds to a boundary's resistance. On elemental metals' clean boundaries this method missed its lab check, as in earlier studies, since real polycrystals resisted up to several times as much. These energies haven't been compared with measurements.", "geometry": {"chosen": "At random, from the boundaries with unlike planes on the two sides that fit a small periodic cell, are turned by over 15° and lie over 10° from a symmetric one. It stands for a general boundary, but isn't a draw from a real film's.", "lower grain": {"plane": "(12 -10 -2 3)", "along_x": "[-1 -4 5 -6]"}, "upper grain": {"plane": "(-4 -6 10 13)", "along_x": "[-1 -4 5 -6]"}, "disorientation_deg": 53, "that_smallest_equivalent_rotation's_axis_from_the_boundary's_normal_deg": 54, "largest_strain_of_either_grain_in_the_plane_percent": 0.12, "r²SCAN_lattice_constants_A": [2.704, 2.704, 4.262]}, "guests_per_nm2": 0.77, "segregation_energy_eV": {"r²SCAN": 0.61, "PBEsol": 0.73, "RPBE": 0.6}, "resistance": {"r²SCAN": {"specific_resistance_fOhm_m2": 0.803, "conductance_per_fOhm_m2": 0.6976, "perfect_crystal's_ballistic_conductance_per_fOhm_m2": {"lower grain": 1.47, "upper grain": 1.73}, "percent_of_channels_reflected": {"lower grain": 52.4, "upper grain": 59.6}, "percent_that_must_reflect_for_want_of_a_channel_at_the_same_wavevector_of_this_cell": {"lower grain": 0.0, "upper grain": 15.0}, "change_in_the_resistance_on_every_other_k_point_percent": 0.6}, "PBEsol": {"specific_resistance_fOhm_m2": 0.803, "conductance_per_fOhm_m2": 0.696, "perfect_crystal's_ballistic_conductance_per_fOhm_m2": {"lower grain": 1.46, "upper grain": 1.72}, "percent_of_channels_reflected": {"lower grain": 52.3, "upper grain": 59.5}, "percent_that_must_reflect_for_want_of_a_channel_at_the_same_wavevector_of_this_cell": {"lower grain": 0.0, "upper grain": 15.0}, "change_in_the_resistance_on_every_other_k_point_percent": 0.5}, "LAK": {"specific_resistance_fOhm_m2": 0.811, "conductance_per_fOhm_m2": 0.6942, "perfect_crystal's_ballistic_conductance_per_fOhm_m2": {"lower grain": 1.47, "upper grain": 1.73}, "percent_of_channels_reflected": {"lower grain": 52.7, "upper grain": 59.8}, "percent_that_must_reflect_for_want_of_a_channel_at_the_same_wavevector_of_this_cell": {"lower grain": 0.0, "upper grain": 15.0}, "change_in_the_resistance_on_every_other_k_point_percent": 0.6}}, "its_range_across_methods_as_percent_of_their_mean": 1.0, "resistivity_that_one_such_boundary_across_a_line_every_10_nm_would_add_uOhm_cm": {"r²SCAN": 8.03, "PBEsol": 8.03, "LAK": 8.11}, "the_clean_boundary": {"r²SCAN_energy_J_m2": 2.04, "specific_resistance_fOhm_m2": {"r²SCAN": 0.787, "PBEsol": 0.787, "LAK": 0.795}}, "added_resistance": {"fOhm_m2": {"r²SCAN": 0.016, "PBEsol": 0.016, "LAK": 0.016}, "as_percent_of_the_clean": {"r²SCAN": 2.0, "PBEsol": 2.0, "LAK": 2.0}, "agreement": "Every method has the resistance rise.", "fOhm_m2_on_every_other_k_point": {"r²SCAN": 0.015, "PBEsol": 0.016, "LAK": 0.015}}, "the_boundary": {"about": "In r²SCAN, against the perfect crystal with as many atoms. An atom is disturbed if its dozen or so nearest neighbours lie, as a root mean square, over 0.26 Å from their places on either side. Those counts, the distances and the holes are of the host's atoms alone. A guest's neighbours reach to 1.25 times its shortest bond to another element, allowing for the atoms' sizes.", "guests": [{"height_over_the_boundary's_plane_A": 3.1, "neighbours_A": [["Ru", 1.85], ["Ru", 1.9], ["Ru", 1.93], ["Ru", 2.08], ["Ru", 2.11]], "Voronoi_volume_A3": 9.3, "Bader_charge_e": -0.76}], "the_guest_in_the_bulk": {"sort": "an added atom", "neighbours_A": [["Ru", 2.0], ["Ru", 2.0], ["Ru", 2.0], ["Ru", 2.0], ["Ru", 2.0], ["Ru", 2.0]], "Voronoi_volume_A3": 8.0, "Bader_charge_e": -0.9}, "farthest_that_a_host_atom_moved_A": 0.5, "with_the_guests": {"repeat's_area_A2": 129.8, "excess_volume_A3_per_A2": 0.31, "disturbed_atoms_per_nm2": 35.4, "thickness_of_their_layer_A": 7.1, "change_in_pairs_within_3.24_A_per_nm2": {"Ru–Ru": -18.5}, "shortest_distances_A": {"Ru–Ru": {"here": 2.37, "in_the_bulk": 2.64}}, "roomiest_hole's_distance_to_its_atoms_A": {"here": 2.21, "in_the_bulk": 1.89}}, "clean": {"repeat's_area_A2": 129.8, "excess_volume_A3_per_A2": 0.25, "disturbed_atoms_per_nm2": 33.9, "thickness_of_their_layer_A": 5.7, "change_in_pairs_within_3.24_A_per_nm2": {"Ru–Ru": -14.6}, "shortest_distances_A": {"Ru–Ru": {"here": 2.32, "in_the_bulk": 2.64}}, "roomiest_hole's_distance_to_its_atoms_A": {"here": 2.17, "in_the_bulk": 1.89}}}, "structure": {"repeat_in_the_plane_A": [[11.129, 0.0, 0.0], [1.6223, 11.665, 0.0]], "lower_crystal": {"fills_the_heights_below_A": 0.0, "vectors_A": [[11.129, 0.0, 0.0], [1.6223, 11.665, 0.0], [-1.6306, -4.7782, 0.208]], "atoms_A": [["Ru", 2.94, 4.907, -0.087], ["Ru", 1.634, 3.527, 1.751]]}, "atoms_between_A": [["Ru", 9.812, 6.755, 0.099], ["Ru", 1.308, 0.128, 0.12], ["Ru", 8.184, 1.977, 0.273], ["Ru", 1.296, 7.018, 0.343], ["Ru", 8.176, 8.874, 0.525], ["Ru", 10.799, 2.24, 0.529], ["Ru", 6.546, 4.089, 0.68], ["Ru", 10.784, 9.123, 0.751], ["Ru", 6.524, 10.978, 0.922], ["Ru", 9.162, 4.344, 0.923], ["Ru", 4.904, 6.187, 1.127], ["Ru", 9.146, 11.233, 1.19], ["Ru", 3.267, 1.407, 1.309], ["Ru", 7.527, 6.457, 1.373], ["Ru", 5.878, 1.674, 1.559], ["Ru", 3.248, 8.322, 1.572], ["Ru", 1.652, 3.529, 1.731], ["Ru", 5.874, 8.579, 1.781], ["Ru", 1.612, 10.412, 1.965], ["Ru", 4.283, 3.756, 1.97], ["Ru", 11.121, 5.642, 2.173], ["Ru", 4.235, 10.678, 2.239], ["Ru", 9.496, 0.846, 2.353], ["Ru", 2.618, 5.905, 2.43], ["Ru", 0.984, 1.121, 2.605], ["Ru", 9.498, 7.752, 2.627], ["Ru", 7.841, 2.965, 2.78], ["Ru", 12.095, 8.014, 2.857], ["Ru", 10.482, 3.24, 3.022], ["Ru", 7.844, 9.857, 3.045], ["Ru", 6.26, 5.04, 3.2], ["Ru", 10.46, 10.109, 3.284], ["Ru", 8.868, 5.301, 3.436], ["Ru", 4.573, 0.302, 3.453], ["Ru", 4.586, 7.19, 3.611], ["Ru", 7.151, 0.56, 3.63], ["Ru", 2.95, 2.357, 3.797], ["Ru", 7.177, 7.484, 3.814], ["Ru", 5.573, 2.619, 4.069], ["Ru", 2.902, 9.281, 4.095], ["Ru", 1.324, 4.496, 4.261], ["Ru", 5.54, 9.534, 4.306], ["Ru", 4.001, 4.767, 4.377], ["Ru", 12.393, 11.383, 4.388], ["Ru", 9.12, 1.858, 4.702], ["Ru", 10.871, 6.623, 4.703], ["Ru", 2.248, -0.007, 4.728], ["Ru", 2.31, 6.876, 4.901], ["Ru", 0.634, 2.093, 5.066], ["Ru", 9.146, 8.777, 5.112], ["Ru", 7.548, 3.875, 5.359], ["Ru", 11.75, 9.02, 5.534], ["Ru", 7.441, 10.861, 5.543], ["Ru", 10.172, 4.194, 5.584], ["Ru", 5.957, 6.071, 5.643], ["Ru", 8.518, 6.367, 5.671], ["Ru", 10.01, 11.157, 5.684], ["Ru", 4.245, 1.26, 5.949], ["Ru", 4.271, 8.105, 6.05], ["Ru", 2.771, 3.398, 6.141], ["Ru", 6.941, 8.498, 6.53], ["Ru", 5.348, 3.555, 6.632], ["Ru", 0.479, 0.222, 6.728], ["Ru", 3.779, 5.613, 6.75], ["Ru", 1.199, 5.379, 6.752], ["Ru", 4.976, 10.414, 6.765], ["Ru", 6.821, 1.324, 6.883], ["Ru", 9.405, 1.736, 7.051], ["Ru", 2.444, 9.479, 7.345], ["Ru", 10.119, 6.226, 7.483], ["Ru", 7.516, 5.829, 7.783], ["Ru", 11.245, 10.681, 7.783], ["Ru", 8.595, 10.409, 7.862], ["Ru", 1.647, 2.149, 7.875], ["Ru", 5.347, 7.134, 8.104], ["Ru", 10.565, 3.722, 8.173], ["Ru", 2.645, 7.064, 8.315], ["Ru", 7.874, 3.404, 8.33], ["Ru", 4.758, 0.106, 8.344], ["Ru", 11.475, 8.222, 8.467], ["Ru", 2.708, 4.269, 8.611], ["Ru", 3.703, 11.492, 8.681], ["Ru", 8.835, 7.971, 8.801], ["Ru", 5.506, 4.628, 8.876], ["Ru", 10.85, 1.009, 9.08], ["Ru", 6.612, 9.263, 9.128], ["Ru", 8.252, 0.797, 9.179], ["Ru", 11.842, 5.676, 9.462], ["Ru", 4.009, 8.978, 9.463], ["Ru", 6.001, 2.068, 9.531], ["Ru", 9.26, 5.368, 9.733], ["Ru", 3.334, 1.85, 9.861], ["Ru", 1.745, 10.197, 9.868], ["Ru", 10.25, 9.925, 10.045], ["C", 3.759, 4.752, 10.06], ["Ru", 6.967, 6.667, 10.128], ["Ru", 1.024, 3.072, 10.249], ["Ru", 4.337, 6.566, 10.371], ["Ru", 7.946, 11.186, 10.42], ["Ru", 9.548, 2.833, 10.476], ["Ru", 5.353, 10.971, 10.698], ["Ru", 2.0, 7.694, 10.717], ["Ru", 7.3, 4.088, 10.894], ["Ru", 10.531, 7.414, 10.895], ["Ru", 1.399, 0.552, 11.134], ["Ru", 4.789, 3.687, 11.243], ["Ru", 8.269, 8.67, 11.264], ["Ru", 9.911, 0.269, 11.353], ["Ru", 2.349, 5.093, 11.547], ["Ru", 5.671, 8.45, 11.582], ["Ru", 7.621, 1.54, 11.656], ["Ru", 10.902, 4.84, 11.763], ["Ru", 3.378, 9.666, 11.928], ["Ru", 5.009, 1.26, 11.954], ["Ru", 8.613, 6.105, 12.159], ["Ru", 11.86, 9.412, 12.177], ["Ru", 2.7, 2.533, 12.354], ["Ru", 6.002, 5.849, 12.42], ["Ru", 9.573, 10.658, 12.55], ["Ru", 11.213, 2.289, 12.589], ["Ru", 6.985, 10.399, 12.788], ["Ru", 3.682, 7.133, 12.807], ["Ru", 8.946, 3.547, 12.957], ["Ru", 1.069, 6.855, 13.014], ["Ru", 3.061, -0.001, 13.182], ["Ru", 6.353, 3.304, 13.268], ["Ru", 9.91, 8.117, 13.383], ["Ru", 2.049, 11.405, 13.423], ["Ru", 7.288, 7.859, 13.635], ["Ru", 4.028, 4.555, 13.641], ["Ru", 9.253, 1.007, 13.806], ["Ru", 1.422, 4.288, 13.844], ["Ru", 5.009, 9.123, 14.023], ["Ru", 6.66, 0.747, 14.038], ["Ru", 10.251, 5.558, 14.233], ["Ru", 2.379, 8.863, 14.265], ["Ru", 4.367, 2.009, 14.415], ["Ru", 7.644, 5.303, 14.477], ["Ru", 11.222, 10.12, 14.635], ["Ru", 1.736, 1.743, 14.665], ["Ru", 5.338, 6.564, 14.863], ["Ru", 8.616, 9.861, 14.885], ["Ru", 10.584, 3.014, 15.046], ["Ru", 2.714, 6.31, 15.1]], "upper_crystal": {"fills_the_heights_above_A": 15.178, "vectors_A": [[11.129, 0.0, 0.0], [1.6223, 11.665, 0.0], [-5.8868, -3.5539, 0.2078]], "atoms_A": [["Ru", 4.031, 4.558, 13.602], ["Ru", 2.724, 6.307, 15.092]]}}, "run_times": ["relaxations of the guest in the boundary's holes, on the learned potential PET-MAD (288 atoms): 882 s on 32 vCPUs (AMD EPYC).", "r²SCAN relaxation of the boundary with its guest, in our DFT code (288 atoms): 27 s on one H200.", "r²SCAN single points of the grains' perfect crystals, in our DFT code, 2 runs (2 atoms): 6 to 27 s each on one H200.", "r²SCAN relaxation of the clean boundary, in our DFT code (286 atoms): 12 s on one H200.", "relaxations of the guest in the perfect crystal's holes, on the learned potential PET-MAD (145 atoms): 63 s on 16 vCPUs (Intel Xeon).", "r²SCAN relaxation of the guest in the perfect crystal, in our DFT code, 3 runs (144 to 145 atoms): 190 to 307 s each on 16 vCPUs (AMD EPYC).", "r²SCAN single point of the perfect supercell, in our DFT code (144 atoms): 56 s on 16 vCPUs (AMD EPYC).", "r²SCAN single point of the guest in the perfect crystal, in our DFT code (145 atoms): 96 s on one H200.", "r²SCAN single point of the perfect supercell, in our DFT code (144 atoms): 72 s on one H200.", "PBEsol relaxation of the bulk, in our DFT code (2 atoms): 8 s on 16 vCPUs (AMD EPYC).", "PBEsol single point of the guest in the perfect crystal, in our DFT code (145 atoms): 54 s on one H200.", "PBEsol single point of the perfect supercell, in our DFT code (144 atoms): 40 s on one H200.", "RPBE relaxation of the bulk, in our DFT code (2 atoms): 9 s on 16 vCPUs (AMD EPYC).", "RPBE single point of the guest in the perfect crystal, in our DFT code (145 atoms): 67 s on one H200.", "RPBE single point of the perfect supercell, in our DFT code (144 atoms): 44 s on one H200.", "r²SCAN single point of the bicrystal with its guests, in our DFT code (288 atoms): 121 s on one H200.", "PBEsol single point of the bicrystal with its guests, in our DFT code (288 atoms): 61 s on one H200.", "PBEsol single points of the grains' perfect crystals, in our DFT code (2 atoms): 13 s on one H200.", "RPBE single point of the bicrystal with its guests, in our DFT code (288 atoms): 66 s on one H200.", "RPBE single points of the grains' perfect crystals, in our DFT code (2 atoms): 12 s on one H200.", "r²SCAN single point of the bicrystal, in our DFT code (286 atoms): 119 s on one H200.", "PBEsol single point of the bicrystal, in our DFT code (286 atoms): 53 s on one H200.", "RPBE single point of the bicrystal, in our DFT code (286 atoms): 68 s on one H200.", "r²SCAN transmission in our DFT code, 2 runs (431 to 432 atoms): 468 to 484 s each on one H200.", "PBEsol transmission in our DFT code, 2 runs (431 to 432 atoms): 419 to 466 s each on one H200.", "LAK transmission in our DFT code (432 atoms): 933 s on one H100.", "LAK transmission in our DFT code (431 atoms): 505 s on one H200.", "r²SCAN relaxation of the boundary with its guests taken out again, in our DFT code (286 atoms): 25 s on one H200."]}